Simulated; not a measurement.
{"series": "Core levels after a step on several surfaces: first Zr(NMe₂)₄ binds at X–H and loses NMe₂ as HNMe₂; and in this step H₂O replaces the grafted group's NMe₂ with OH, releasing HNMe₂", "what_changes": "the surface", "about": "These values are gathered from the members' own records, and the series may have further members that aren't given here. A pair of members is compared in the methods that have both. The methods disagree on it if two put it in opposite orders, each by more than any stated margin, and it's otherwise too close to tell if one is within that margin. Signs are counted likewise. A percentage is null where the mean size is within the margin. Agreement between methods doesn't show that they're right.", "quantities": [{"quantity": "Zr 3d5/2 binding energy from the clean face's vacuum level, in eV", "methods_and_checks": ["Plane-wave PAW DFT in VASP 6.6.1, as the difference of total energies with and without a core hole, corrected on a surface for the hole's periodic images. Each functional takes the same structure, which r²SCAN+rVV10 in our DFT code relaxed, mostly from a learned potential's proposal. Each element's binding energies are tied to one measured line, so the functionals' agreement on their size shows little, and it's their changes between members that test them. The runs have a frozen core, and on our test molecules r²SCAN's 2p shifts of Al, Si, P and S were on average 6 to 7% larger than all-electron PySCF's, by up to 0.6 eV, and some metals' were off by as large a share or more. A small shift whose initial- and final-state parts nearly cancel can be off by a larger one. A member with unlike atoms of an element gives the sort that its note names. Unless the quantity names an element, that atom can be of another element from one member to the next, as the one that binds comes first. Outside metals each face has its own zero, its vacuum level, so a change of binding energy between faces includes that of their potentials, and spectra wouldn't show it as it stands. Members can differ in their site and coverage, and their own records have the known errors."], "members": [{"member": "amorphous InGaZnO₄ with 6.9 OH per nm²", "note": "3d5/2 of Zr in C4H13N2OZr, bonded to O and 2 N, and to 2 O of the surface; its sort is unchecked against measurements", "r²SCAN": 185.91, "HSE06": 185.96, "PBEsol": 185.55}, {"member": "amorphous Ta₂O₅ with 4.7 OH per nm²", "note": "3d5/2 of Zr in C4H14N2OZr, bonded to O and 2 N, and to 3 O of the surface; its own record has a doubt; its sort is unchecked against measurements", "r²SCAN": 186.48, "HSE06": 186.53, "PBEsol": 186.12}, {"member": "hydroxylated hexagonal La₂O₃(0001), with 10.0 OH per nm²", "note": "3d5/2 of Zr in C4H13N2OZr, bonded to 2 N and O, and to 3 O of the surface; its own record has a doubt; its sort is unchecked against measurements. Its energy was slow to settle, as La₂O₃'s is without a hole too.", "r²SCAN": 184.17, "HSE06": 184.17, "PBEsol": 183.84}, {"member": "hydroxylated monoclinic HfO₂(-111), with 2.3 terminal OH and 2.3 bridging OH per nm²", "note": "3d5/2 of Zr in C4H13N2OZr, bonded to O and 2 N, and to 2 O of the surface; its sort is unchecked against measurements", "r²SCAN": 186.19, "HSE06": 186.2, "PBEsol": 185.88}, {"member": "hydroxylated monoclinic ZrO₂(-111), with 4.5 bridging OH per nm²", "note": "3d5/2 of Zr in C4H13N2OZr, bonded to 2 N and O, and to 2 O of the surface; its sort is unchecked against measurements", "r²SCAN": 185.57, "HSE06": 185.57, "PBEsol": 185.29}, {"member": "α-cristobalite SiO₂(101) with 4.9 single silanols per nm²", "note": "3d5/2 of Zr in C4H13N2OZr, bonded to 2 N and O, and to 2 O of the surface; its own record has a doubt; its sort is unchecked against measurements", "r²SCAN": 187.04, "HSE06": 187.06, "PBEsol": 186.72}], "agreement": {"margin": 0.1, "all methods": {"on_each_member's_sign": {"agree": 6, "disagree": 0}, "on_each_pair's_order": {"agree": 15, "disagree": 0}}, "HSE06 against r²SCAN": {"on_each_member's_sign": {"agree": 6, "disagree": 0}, "on_each_pair's_order": {"agree": 15, "disagree": 0}, "mean_difference": 0.0217, "mean_absolute_difference_as_percent_of_the_mean_size": 0.0, "mean_absolute_difference_in_changes_between_members_as_percent_of_their_mean_size": 2.4}, "PBEsol against r²SCAN": {"on_each_member's_sign": {"agree": 6, "disagree": 0}, "on_each_pair's_order": {"agree": 15, "disagree": 0}, "mean_difference": -0.327, "mean_absolute_difference_as_percent_of_the_mean_size": 0.2, "mean_absolute_difference_in_changes_between_members_as_percent_of_their_mean_size": 3.2}}}, {"quantity": "N 1s binding energy from the clean face's vacuum level, in eV", "methods_and_checks": ["Plane-wave PAW DFT in VASP 6.6.1, as the difference of total energies with and without a core hole, corrected on a surface for the hole's periodic images. Each functional takes the same structure, which r²SCAN+rVV10 in our DFT code relaxed, mostly from a learned potential's proposal. Each element's binding energies are tied to one measured line, so the functionals' agreement on their size shows little, and it's their changes between members that test them. The runs have a frozen core, and on our test molecules r²SCAN's 2p shifts of Al, Si, P and S were on average 6 to 7% larger than all-electron PySCF's, by up to 0.6 eV, and some metals' were off by as large a share or more. A small shift whose initial- and final-state parts nearly cancel can be off by a larger one. A member with unlike atoms of an element gives the sort that its note names. Unless the quantity names an element, that atom can be of another element from one member to the next, as the one that binds comes first. Outside metals each face has its own zero, its vacuum level, so a change of binding energy between faces includes that of their potentials, and spectra wouldn't show it as it stands. Members can differ in their site and coverage, and their own records have the known errors."], "members": [{"member": "amorphous InGaZnO₄ with 6.9 OH per nm²", "note": "1s of N in C4H13N2OZr, bonded to 2 C and Zr, and to Ga of the surface; its sort is unchecked against measurements", "r²SCAN": 403.51, "HSE06": 403.66, "PBEsol": 403.63}, {"member": "amorphous Ta₂O₅ with 4.7 OH per nm²", "note": "1s of N in C4H14N2OZr, bonded to H, 2 C and Zr; its own record has a doubt; its sort is unchecked against measurements", "r²SCAN": 404.72, "HSE06": 404.84, "PBEsol": 404.76}, {"member": "hydroxylated hexagonal La₂O₃(0001), with 10.0 OH per nm²", "note": "1s of N in C4H13N2OZr, bonded to 2 C and Zr; its own record has a doubt; its sort is unchecked against measurements. Its energy was slow to settle, as La₂O₃'s is without a hole too.", "r²SCAN": 400.88, "HSE06": 400.92, "PBEsol": 401.03}, {"member": "hydroxylated monoclinic HfO₂(-111), with 2.3 terminal OH and 2.3 bridging OH per nm²", "note": "1s of N in C4H13N2OZr, bonded to 2 C and Zr, and to Hf of the surface; its sort is unchecked against measurements", "r²SCAN": 403.1, "HSE06": 403.2, "PBEsol": 403.25}, {"member": "hydroxylated monoclinic ZrO₂(-111), with 4.5 bridging OH per nm²", "note": "1s of N in C4H13N2OZr, bonded to 2 C and Zr, and to Zr of the surface; its sort is unchecked against measurements", "r²SCAN": 402.6, "HSE06": 402.69, "PBEsol": 402.77}, {"member": "α-cristobalite SiO₂(101) with 4.9 single silanols per nm²", "note": "1s of N in C4H13N2OZr, bonded to 2 C and Zr; its own record has a doubt; its sort is unchecked against measurements", "r²SCAN": 403.42, "HSE06": 403.48, "PBEsol": 403.59}], "agreement": {"margin": 0.1, "all methods": {"on_each_member's_sign": {"agree": 6, "disagree": 0}, "on_each_pair's_order": {"agree": 14, "disagree": 0, "too_close_to_tell": 1}}, "HSE06 against r²SCAN": {"on_each_member's_sign": {"agree": 6, "disagree": 0}, "on_each_pair's_order": {"agree": 14, "disagree": 0, "too_close_to_tell": 1}, "mean_difference": 0.0933, "mean_absolute_difference_as_percent_of_the_mean_size": 0.0, "mean_absolute_difference_in_changes_between_members_as_percent_of_their_mean_size": 3.3}, "PBEsol against r²SCAN": {"on_each_member's_sign": {"agree": 6, "disagree": 0}, "on_each_pair's_order": {"agree": 14, "disagree": 0, "too_close_to_tell": 1}, "mean_difference": 0.133, "mean_absolute_difference_as_percent_of_the_mean_size": 0.0, "mean_absolute_difference_in_changes_between_members_as_percent_of_their_mean_size": 3.6}}}, {"quantity": "O 1s binding energy from the clean face's vacuum level, in eV", "methods_and_checks": ["Plane-wave PAW DFT in VASP 6.6.1, as the difference of total energies with and without a core hole, corrected on a surface for the hole's periodic images. Each functional takes the same structure, which r²SCAN+rVV10 in our DFT code relaxed, mostly from a learned potential's proposal. Each element's binding energies are tied to one measured line, so the functionals' agreement on their size shows little, and it's their changes between members that test them. The runs have a frozen core, and on our test molecules r²SCAN's 2p shifts of Al, Si, P and S were on average 6 to 7% larger than all-electron PySCF's, by up to 0.6 eV, and some metals' were off by as large a share or more. A small shift whose initial- and final-state parts nearly cancel can be off by a larger one. A member with unlike atoms of an element gives the sort that its note names. Unless the quantity names an element, that atom can be of another element from one member to the next, as the one that binds comes first. Outside metals each face has its own zero, its vacuum level, so a change of binding energy between faces includes that of their potentials, and spectra wouldn't show it as it stands. Members can differ in their site and coverage, and their own records have the known errors."], "members": [{"member": "amorphous InGaZnO₄ with 6.9 OH per nm²", "note": "1s of O in C4H13N2OZr, bonded to H and Zr; its sort is unchecked against measurements", "r²SCAN": 536.02, "HSE06": 536.03, "PBEsol": 535.99}, {"member": "amorphous Ta₂O₅ with 4.7 OH per nm²", "note": "1s of O in C4H14N2OZr, bonded to H and Zr; its own record has a doubt; its sort is unchecked against measurements", "r²SCAN": 536.02, "HSE06": 536.0, "PBEsol": 536.04}, {"member": "hydroxylated hexagonal La₂O₃(0001), with 10.0 OH per nm²", "note": "1s of O in C4H13N2OZr, bonded to H and Zr; its own record has a doubt; its sort is unchecked against measurements. Its energy was slow to settle, as La₂O₃'s is without a hole too.", "r²SCAN": 534.29, "HSE06": 534.25, "PBEsol": 534.33}, {"member": "hydroxylated monoclinic HfO₂(-111), with 2.3 terminal OH and 2.3 bridging OH per nm²", "note": "1s of O in C4H13N2OZr, bonded to H and Zr; its sort is unchecked against measurements", "r²SCAN": 536.63, "HSE06": 536.61, "PBEsol": 536.66}, {"member": "hydroxylated monoclinic ZrO₂(-111), with 4.5 bridging OH per nm²", "note": "1s of O in C4H13N2OZr, bonded to H and Zr, and to Zr of the surface; its sort is unchecked against measurements", "r²SCAN": 536.7, "HSE06": 536.72, "PBEsol": 536.7}, {"member": "α-cristobalite SiO₂(101) with 4.9 single silanols per nm²", "note": "1s of O in C4H13N2OZr, bonded to H and Zr; its own record has a doubt; its sort is unchecked against measurements", "r²SCAN": 537.37, "HSE06": 537.37, "PBEsol": 537.42}], "agreement": {"margin": 0.1, "all methods": {"on_each_member's_sign": {"agree": 6, "disagree": 0}, "on_each_pair's_order": {"agree": 13, "disagree": 0, "too_close_to_tell": 2}}, "HSE06 against r²SCAN": {"on_each_member's_sign": {"agree": 6, "disagree": 0}, "on_each_pair's_order": {"agree": 13, "disagree": 0, "too_close_to_tell": 2}, "mean_difference": -0.00833, "mean_absolute_difference_as_percent_of_the_mean_size": 0.0, "mean_absolute_difference_in_changes_between_members_as_percent_of_their_mean_size": 2.3}, "PBEsol against r²SCAN": {"on_each_member's_sign": {"agree": 6, "disagree": 0}, "on_each_pair's_order": {"agree": 13, "disagree": 0, "too_close_to_tell": 2}, "mean_difference": 0.0183, "mean_absolute_difference_as_percent_of_the_mean_size": 0.0, "mean_absolute_difference_in_changes_between_members_as_percent_of_their_mean_size": 2.9}}}, {"quantity": "C 1s binding energy from the clean face's vacuum level, in eV", "methods_and_checks": ["Plane-wave PAW DFT in VASP 6.6.1, as the difference of total energies with and without a core hole, corrected on a surface for the hole's periodic images. Each functional takes the same structure, which r²SCAN+rVV10 in our DFT code relaxed, mostly from a learned potential's proposal. Each element's binding energies are tied to one measured line, so the functionals' agreement on their size shows little, and it's their changes between members that test them. The runs have a frozen core, and on our test molecules r²SCAN's 2p shifts of Al, Si, P and S were on average 6 to 7% larger than all-electron PySCF's, by up to 0.6 eV, and some metals' were off by as large a share or more. A small shift whose initial- and final-state parts nearly cancel can be off by a larger one. A member with unlike atoms of an element gives the sort that its note names. Unless the quantity names an element, that atom can be of another element from one member to the next, as the one that binds comes first. Outside metals each face has its own zero, its vacuum level, so a change of binding energy between faces includes that of their potentials, and spectra wouldn't show it as it stands. Members can differ in their site and coverage, and their own records have the known errors."], "members": [{"member": "amorphous InGaZnO₄ with 6.9 OH per nm²", "note": "1s of C in C4H13N2OZr, bonded to 3 H and N; its sort is unchecked against measurements", "r²SCAN": 290.58, "HSE06": 290.64, "PBEsol": 290.51}, {"member": "amorphous Ta₂O₅ with 4.7 OH per nm²", "note": "1s of C in C4H14N2OZr, bonded to 3 H and N; its own record has a doubt; its sort is unchecked against measurements", "r²SCAN": 290.59, "HSE06": 290.65, "PBEsol": 290.51}, {"member": "hydroxylated hexagonal La₂O₃(0001), with 10.0 OH per nm²", "note": "1s of C in C4H13N2OZr, bonded to 3 H and N; its own record has a doubt; its sort is unchecked against measurements. Its energy was slow to settle, as La₂O₃'s is without a hole too.", "r²SCAN": 289.17, "HSE06": 289.18, "PBEsol": 289.13}, {"member": "hydroxylated monoclinic HfO₂(-111), with 2.3 terminal OH and 2.3 bridging OH per nm²", "note": "1s of C in C4H13N2OZr, bonded to 3 H and N; its sort is unchecked against measurements", "r²SCAN": 290.28, "HSE06": 290.33, "PBEsol": 290.23}, {"member": "hydroxylated monoclinic ZrO₂(-111), with 4.5 bridging OH per nm²", "note": "1s of C in C4H13N2OZr, bonded to 3 H and N; its sort is unchecked against measurements", "r²SCAN": 290.08, "HSE06": 290.11, "PBEsol": 290.03}, {"member": "α-cristobalite SiO₂(101) with 4.9 single silanols per nm²", "note": "1s of C in C4H13N2OZr, bonded to 3 H and N; the mean of 3 at 291.04 and 1 at 291.64 in r²SCAN; its own record has a doubt; its sort is unchecked against measurements", "r²SCAN": 291.19, "HSE06": 291.21, "PBEsol": 291.16}], "agreement": {"margin": 0.1, "all methods": {"on_each_member's_sign": {"agree": 6, "disagree": 0}, "on_each_pair's_order": {"agree": 14, "disagree": 0, "too_close_to_tell": 1}}, "HSE06 against r²SCAN": {"on_each_member's_sign": {"agree": 6, "disagree": 0}, "on_each_pair's_order": {"agree": 14, "disagree": 0, "too_close_to_tell": 1}, "mean_difference": 0.0383, "mean_absolute_difference_as_percent_of_the_mean_size": 0.0, "mean_absolute_difference_in_changes_between_members_as_percent_of_their_mean_size": 3.3}, "PBEsol against r²SCAN": {"on_each_member's_sign": {"agree": 6, "disagree": 0}, "on_each_pair's_order": {"agree": 14, "disagree": 0, "too_close_to_tell": 1}, "mean_difference": -0.0533, "mean_absolute_difference_as_percent_of_the_mean_size": 0.0, "mean_absolute_difference_in_changes_between_members_as_percent_of_their_mean_size": 2.8}}}, {"quantity": "shift from the substrate's own line, of a surface atom that the species has changed, in eV", "methods_and_checks": ["Plane-wave PAW DFT in VASP 6.6.1, as the difference of total energies with and without a core hole, corrected on a surface for the hole's periodic images. Each functional takes the same structure, which r²SCAN+rVV10 in our DFT code relaxed, mostly from a learned potential's proposal. Each element's binding energies are tied to one measured line, so the functionals' agreement on their size shows little, and it's their changes between members that test them. The runs have a frozen core, and on our test molecules r²SCAN's 2p shifts of Al, Si, P and S were on average 6 to 7% larger than all-electron PySCF's, by up to 0.6 eV, and some metals' were off by as large a share or more. A small shift whose initial- and final-state parts nearly cancel can be off by a larger one. A member with unlike atoms of an element gives the sort that its note names. Unless the quantity names an element, that atom can be of another element from one member to the next, as the one that binds comes first. Outside metals each face has its own zero, its vacuum level, so a change of binding energy between faces includes that of their potentials, and spectra wouldn't show it as it stands. Members can differ in their site and coverage, and their own records have the known errors."], "members": [{"member": "amorphous InGaZnO₄ with 6.9 OH per nm²", "note": "1s of surface O bonded to Ga, and to Zr of the species; its sort is unchecked against measurements", "r²SCAN": 0.48, "HSE06": 0.5, "PBEsol": 0.46}, {"member": "amorphous Ta₂O₅ with 4.7 OH per nm²", "note": "1s of surface O bonded to 2 Ta, and to Zr of the species; the mean of 1 at -0.06 and 1 at 0.38 in r²SCAN; its own record has a doubt; its sort is unchecked against measurements", "r²SCAN": 0.16, "HSE06": 0.15, "PBEsol": 0.11}, {"member": "hydroxylated hexagonal La₂O₃(0001), with 10.0 OH per nm²", "note": "1s of surface O bonded to 2 La, and to Zr of the species; its own record has a doubt; its sort is unchecked against measurements. Its energy was slow to settle, as La₂O₃'s is without a hole too.", "r²SCAN": 0.34, "HSE06": 0.35, "PBEsol": 0.27}, {"member": "hydroxylated monoclinic HfO₂(-111), with 2.3 terminal OH and 2.3 bridging OH per nm²", "note": "4f7/2 of surface Hf bonded to 6 O, and to N of the species; its sort is unchecked against measurements", "r²SCAN": 0.01, "HSE06": 0.03, "PBEsol": -0.01}, {"member": "hydroxylated monoclinic ZrO₂(-111), with 4.5 bridging OH per nm²", "note": "3d5/2 of surface Zr bonded to 6 O, and to O of the species; its sort is unchecked against measurements", "r²SCAN": 0.28, "HSE06": 0.32, "PBEsol": 0.26}, {"member": "α-cristobalite SiO₂(101) with 4.9 single silanols per nm²", "note": "1s of surface O bonded to Si, and to Zr of the species; its own record has a doubt; its sort is unchecked against measurements", "r²SCAN": -1.15, "HSE06": -1.15, "PBEsol": -1.08}], "agreement": {"margin": 0.1, "all methods": {"on_each_member's_sign": {"agree": 5, "disagree": 0, "too_close_to_tell": 1}, "on_each_pair's_order": {"agree": 14, "disagree": 0, "too_close_to_tell": 1}}, "HSE06 against r²SCAN": {"on_each_member's_sign": {"agree": 5, "disagree": 0, "too_close_to_tell": 1}, "on_each_pair's_order": {"agree": 14, "disagree": 0, "too_close_to_tell": 1}, "mean_difference": 0.0133, "mean_absolute_difference_as_percent_of_the_mean_size": 4.1, "mean_absolute_difference_in_changes_between_members_as_percent_of_their_mean_size": 3.5}, "PBEsol against r²SCAN": {"on_each_member's_sign": {"agree": 5, "disagree": 0, "too_close_to_tell": 1}, "on_each_pair's_order": {"agree": 14, "disagree": 0, "too_close_to_tell": 1}, "mean_difference": -0.0183, "mean_absolute_difference_as_percent_of_the_mean_size": 10.3, "mean_absolute_difference_in_changes_between_members_as_percent_of_their_mean_size": 8.5}}}]}